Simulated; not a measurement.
{"formula": "Li2Tl(CO3)(PO4)", "space_group": "P2_1/m", "property": "Bader charges", "method": {"name": "r²SCAN, with Bader's analysis of the density", "program": "our DFT code", "known_error": "In our tests on over 100 crystals, our DFT code's and VASP's mean charges of an element differed by 0.01 e in the median, and by about 0.3 e at most, in perchlorates, where our DFT code's match a calculation with all the electrons."}, "notes": ["Sites are numbered by element in the order of the structure's list, and are given only where an element's atoms differ by 0.05 e or more.", "A Bader charge is not an oxidation state: in a salt it's usually smaller, and in an alloy it also counts how the atoms share the space.", "Our own script averages the atoms' charges, and gives any maximum of the density on a bond between two like atoms of a non-metal or metalloid to those atoms.", "The values leave out spin–orbit coupling.", "The remaining notes are on the crystal's structure and ground state.", "The gap in r²SCAN is typically 20 to 30% too narrow, by our tests."], "values": {"mean_charges_e": {"Li": 0.92, "Tl": 1.74, "C": 2.35, "P": 3.87, "O": -1.4}, "charges_of_unlike_sites_e": {"O1": -1.34, "O2": -1.36, "O3": -1.43, "O4": -1.23, "O5": -1.48, "O6": -1.48}, "mean_basin_volumes_Å3": {"Li": 3.6, "Tl": 15.8, "C": 3.5, "P": 2.8, "O": 16.5}}, "structure": {"cell": {"a": 4.814, "b": 6.515, "c": 9.338, "beta": 96.92}, "sites": [["Li", "4f", 0.2146, -0.0067, 0.3319], ["Tl", "2e", 0.2524, 0.25, 0.8763], ["C", "2e", 0.2581, 0.25, 0.5717], ["P", "2e", 0.7619, 0.25, 0.1094], ["O", "2e", 0.0094, 0.25, 0.606], ["O", "2e", 0.3149, 0.25, 0.4427], ["O", "2e", 0.437, 0.25, 0.1015], ["O", "2e", 0.469, 0.25, 0.6775], ["O", "2e", 0.8208, 0.25, 0.9509], ["O", "4f", 0.1159, 0.5618, 0.8064]], "relaxed_in": "r²SCAN", "starting_structure": "a calculated one from the Materials Project"}, "ground_state": {"method": "r²SCAN", "program": "our DFT code", "energy_above_hull_meV_per_atom": 56, "magnetic_order": "none"}, "run_times": {"this_property": ["Our DFT code, r²SCAN single point with Bader charges (24 atoms, 140 k-points): 16 s on 16 vCPUs (Intel Xeon)."]}}